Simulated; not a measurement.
{"formula": "TaCu2Au3", "space_group": "P4/mmm", "property": "relaxed structure and formation energy", "method": {"name": "r²SCAN", "program": "our DFT code", "known_error": "On alloys and other crystals with few anions or none in our tests, it missed measured formation enthalpies by 0.05 eV per atom and volumes by 1.5% on average. Its competing phases and elements may have used any of our builds. Put on one zero, their energies agreed within 0.13 meV per atom in nine of ten, but about one magnetic run in fifty ended in another state."}, "notes": ["A learned potential took the relaxation's first steps, and DFT finished it. No distortion of lower symmetry was looked for, except any that an order of spins or orbitals brings, so the crystal may be unstable against one.", "The values with spin–orbit coupling rest on a further run, with no atom moved. All the others leave it out. In our tests on six compounds, our DFT code and VASP differed by 0.01 eV per atom on average in the coupling's effect on the formation energy.", "The hull is built from a list of measured and predicted phases of these elements, in the same method. Most of those were relaxed by a learned potential and then loosely by DFT, which in a few left the potential's cell as it was.", "In our tests the cohesive energies of 22 transition metals missed by 0.4 eV per atom on average, and a compound carries its elements' errors in proportion.", "The states at the Fermi level are averaged over about 0.1 eV.", "A label such as Au1 counts that element's sites, in the structure's order.", "The formation energy is relative to bcc Ta, fcc Cu and fcc Au.", "Our list of phases has no other structure of this formula, so none was compared."], "values": {"formation_energy_eV_per_atom": -0.047, "energy_above_hull_meV_per_atom": 39, "cohesive_energy_eV_per_atom": 4.38, "band_gap_eV": 0.0, "states_at_fermi_level_per_eV_per_atom": 0.49, "unenhanced_sommerfeld_coefficient_mJ_per_K2_per_mol_of_atoms": 1.16, "density_g_per_cm3": 16.11, "volume_Å3_per_atom": 15.44, "magnetic_order": "none", "formation_energy_with_spin_orbit_eV_per_atom": -0.066, "band_gap_with_spin_orbit_eV": 0.0, "states_at_fermi_level_with_spin_orbit_per_eV_per_atom": 0.5, "dimensions_of_bonding": 3, "is_polar": false, "nearest_neighbours_Å": {"Cu–Au": 2.67, "Ta–Au": 2.87}, "neighbours": {"Ta": "8 Au at 2.87 Å and 4 Ta at 2.93 Å [cuboctahedron]", "Cu": "8 Au (4 at 2.67 and 4 at 2.70 Å) and 4 Cu at 2.93 Å [cuboctahedron]", "Au1": "8 Cu at 2.67 Å and 4 Au at 2.93 Å [cuboctahedron]", "Au2": "4 Cu at 2.70 Å, 4 Ta at 2.87 Å and 4 Au at 2.93 Å [cuboctahedron]"}, "shortest_distances_of_other_pairs_Å": {"Ta–Cu": 3.72}, "lowest_mixture_of_other_formulas": [{"formula": "CuAu", "space_group": "P4/mmm", "share_of_atoms": 0.444, "formation_energy_eV_per_atom": -0.055, "structure_is_from": "the Materials Project"}, {"formula": "Cu2Au3", "space_group": "I4/mmm", "share_of_atoms": 0.278, "formation_energy_eV_per_atom": -0.05, "structure_is_from": "Alexandria"}, {"formula": "Ta3Au2", "space_group": "I4/mmm", "share_of_atoms": 0.278, "formation_energy_eV_per_atom": -0.172, "structure_is_by_analogy": true}], "energy_above_that_mixture_meV_per_atom": 39}, "structure": {"cell": {"a": 2.927, "c": 10.813}, "sites": [["Ta", "1a", 0, 0, 0], ["Cu", "2g", 0, 0, 0.3442], ["Au", "1d", 0.5, 0.5, 0.5], ["Au", "2h", 0.5, 0.5, 0.184]], "relaxed_in": "r²SCAN", "before_relaxation": {"source": "a calculated one from the Alexandria database", "space_group": "P4/mmm", "cell": {"a": 2.946, "c": 11.031}, "sites": [["Ta", "1a", 0, 0, 0], ["Cu", "2g", 0, 0, 0.3432], ["Au", "1d", 0.5, 0.5, 0.5], ["Au", "2h", 0.5, 0.5, 0.1816]]}}, "notes_on_the_results": {"notes": ["No lower state came from starting with parallel or opposed spins."]}, "run_times": {"relaxation_and_ground_state": ["The learned potential PET-MAD, first guess at the structure, which DFT may not use (6 atoms): 9 s on 4 vCPUs (AMD EPYC).", "Our DFT code, r²SCAN single point, 12 runs: from 6 s (6 atoms, 392 k-points, light settings) to 34 s (12 atoms, 200 k-points, spin-polarised, light settings) on 4 vCPUs (AMD EPYC), summing to 2.9 min.", "Our DFT code, r²SCAN relaxation (6 atoms, 392 k-points, 6 steps): 23 s on 4 vCPUs (AMD EPYC).", "Our DFT code, r²SCAN relaxation (6 atoms, 972 k-points, 6 steps): 11 s on 16 vCPUs (AMD EPYC).", "Our DFT code, r²SCAN single point with band energies (6 atoms, 484 k-points, bands at 238 k-points): 22 s on 4 vCPUs (AMD EPYC).", "Our DFT code, r²SCAN single point with density of states (6 atoms, 200 k-points, 1,600-point k-mesh for the density of states): 14 s on 4 vCPUs (AMD EPYC).", "Our DFT code, r²SCAN+SOC single point with density of states (6 atoms, 200 k-points, 1,600-point k-mesh for the density of states): 15 s on 16 vCPUs (AMD EPYC).", "Together these used 23 vCPU-minutes."]}}